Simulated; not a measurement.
{"formula": "Ce4Pa3UN8", "space_group": "R-3m", "property": "relaxed structure and formation energy", "method": {"name": "r²SCAN", "program": "dft", "known_error": "On compounds of Pa to Cm in our tests, with or without rVV10, it missed over 50 measured formation enthalpies by 0.07 to 0.08 eV per atom and 147 volumes by 2.2% on average. Its competing phases and elements may have used any of our builds. Put on one zero, their energies agreed within 0.13 meV per atom in nine of ten, but about one magnetic run in fifty ended in another state."}, "notes": ["A learned potential took the relaxation's first steps, and DFT finished it. No distortion of lower symmetry was looked for, except any that an order of spins or orbitals brings, so the crystal may be unstable against one.", "The values with spin–orbit coupling rest on a further run, with no atom moved and the spins started along c. All the others leave it out. With Pa to Cm we haven't tested the coupling's effect on the formation energy against measurement, and it can differ much between functionals and between programs.", "The hull is built from a list of measured and predicted phases of these elements, in the same method. Most of those were relaxed by a learned potential and then loosely by DFT, which in a few left the potential's cell as it was.", "In our tests the cohesive energies of Th to Cm missed by up to 1 eV per atom.", "The states at the Fermi level are averaged over about 0.1 eV.", "A label such as Ce1 counts that element's sites, in the structure's order.", "The formation energy is relative to fcc Ce, tetragonal Pa, α-U and N₂ molecules.", "Our list of phases has no other structure of this formula, so none was compared.", "Few compounds of Pa have been made, so a missing competing phase is likelier than usual.", "r²SCAN leaves the 4f electron of trivalent Ce at the Fermi level, which can make an insulator a metal. A partly filled 4f shell has several states in r²SCAN, and a calculation can end in one that is up to 0.1 eV per atom above the lowest.", "A partly filled 5f shell has several states in r²SCAN, and a calculation can end in one that is up to 0.1 eV per atom above the lowest, with another gap and another ranking of the magnetic orders. In our tests, r²SCAN's volumes for metals with moments on uranium ran from 4% too small to 7% too large. In our tests against measurement, r²SCAN bound U₂N₃ too strongly, by 0.12 to 0.15 eV per atom, though it had UN's formation energy right.", "The moments on uranium are the spins alone, without the orbital moment, which opposes the spin and is usually as large or larger. The real moments on uranium, and their order, may be quite different, and in many such metals they vanish.", "Protactinium and uranium have no stable isotopes, so this crystal is radioactive.", "DFT can miss strong correlation in the 5f bands of protactinium and uranium, so the real states at the Fermi level may be quite different.", "r²SCAN can give a metal moments that are too large, or that the real one lacks, and can choose the wrong order.", "The moment on Ce is the spin alone, without the orbital moment, which opposes the spin and is usually larger."], "structure": {"cell": {"a": 7.087, "c": 17.309}, "sites": [["Ce", "3a", 0, 0, 0], ["Ce", "9e", 0.5, 0, 0], ["Pa", "9d", 0.5, 0, 0.5], ["U", "3b", 0, 0, 0.5], ["N", "6c", 0, 0, 0.2397], ["N", "18h", 0.164, 0.836, 0.5719]], "relaxed_in": "r²SCAN", "before_relaxation": {"source": "a calculated one from the Alexandria database", "space_group": "R-3m", "cell": {"a": 7.059, "c": 17.241}, "sites": [["Ce", "3a", 0, 0, 0], ["Ce", "9e", 0.5, 0, 0], ["Pa", "9d", 0.5, 0, 0.5], ["U", "3b", 0, 0, 0.5], ["N", "6c", 0, 0, 0.2421], ["N", "18h", 0.1629, 0.8371, 0.574]]}}, "values": {"formation_energy_eV_per_atom": -1.745, "energy_above_hull_meV_per_atom": 3, "cohesive_energy_eV_per_atom": 6.67, "band_gap_eV": 0.0, "states_at_fermi_level_per_eV_per_atom": 0.63, "unenhanced_sommerfeld_coefficient_mJ_per_K2_per_mol_of_atoms": 1.48, "density_g_per_cm3": 10.61, "volume_Å3_per_atom": 15.68, "magnetic_order": "ferrimagnetic", "kind_of_order_is_decided_in_this_method": true, "net_moment_μB_per_formula_unit": 0.75, "formation_energy_with_spin_orbit_eV_per_atom": -1.768, "band_gap_with_spin_orbit_eV": 0.0, "states_at_fermi_level_with_spin_orbit_per_eV_per_atom": 0.69, "dimensions_of_bonding": 3, "is_polar": false, "nearest_neighbours_Å": {"U–N": 2.37, "Pa–N": 2.4, "Ce–N": 2.61}, "neighbours": {"Ce1": "6 N at 2.65 Å, 6 Pa at 3.54 Å and 6 Ce at 3.54 Å [CeN₆ octahedron, angles 86 to 94°]", "Ce2": "6 N at 2.61 Å, 4 Pa at 3.54 Å, 2 U at 3.54 Å and 6 Ce at 3.54 Å [CeN₆ octahedron, angles 84 to 96°]", "Pa": "6 N (2 at 2.40 and 4 at 2.41 Å), 6 Ce at 3.54 Å, 4 Pa at 3.54 Å and 2 U at 3.54 Å [PaN₆ octahedron, angles 83 to 97°]", "U": "6 N at 2.37 Å, 6 Ce at 3.54 Å and 6 Pa at 3.54 Å [UN₆ octahedron, angles 85 to 95°]", "N1": "3 Pa at 2.40 Å and 3 Ce at 2.61 Å", "N2": "1 U at 2.37 Å, 2 Pa at 2.41 Å and 3 Ce (2 at 2.61 and 1 at 2.65 Å)"}, "lowest_mixture_of_other_formulas": [{"formula": "Ce5Pa3N8", "space_group": "R-3m", "share_of_atoms": 0.5, "formation_energy_eV_per_atom": -1.775, "structure_is_from": "Alexandria"}, {"formula": "CePaN2", "space_group": "R-3m", "share_of_atoms": 0.375, "formation_energy_eV_per_atom": -1.789, "structure_is_by_analogy": true}, {"formula": "UN", "space_group": "R-3m", "share_of_atoms": 0.125, "formation_energy_eV_per_atom": -1.516, "structure_is_from": "the Materials Project"}], "energy_above_that_mixture_meV_per_atom": 3}, "notes_on_the_results": {"notes": ["Through its 6 N, Ce1 shares edges with 6 Ce and 6 Pa, and corners with 6 U. Through its 6 N, Ce2 shares edges with 6 Ce, 4 Pa and 2 U, and corners with 6 Pa. Through its 6 N, Pa shares edges with 6 Ce, 4 Pa and 2 U, and corners with 6 Ce. Through its 6 N, U shares edges with 6 Ce and 6 Pa, and corners with 6 Ce."]}, "run_times": {"relaxation_and_ground_state": ["The learned potential PET-OMat, first guess at the structure, which DFT may not use (16 atoms): 6 s on 4 vCPUs (AMD EPYC).", "r²SCAN single point (16 atoms, 50 k-points, spin-polarised): 2.0 min on 4 vCPUs (Intel Xeon).", "r²SCAN relaxation (16 atoms, 196 k-points, spin-polarised, 7 steps): 3.6 min on 16 vCPUs (Intel Xeon).", "r²SCAN single point, 6 runs (16 atoms, light settings): from 16 s (5×5×5 k-mesh) to 28 s (5×5×5 k-mesh, spin-polarised) on 4 vCPUs (Intel Xeon), summing to 2.4 min.", "r²SCAN single point, 11 runs (spin-polarised): from 18 s (16 atoms, 5×5×5 k-mesh, light settings) to 1.9 min (32 atoms, 64 k-points, light settings) on 16 vCPUs (Intel Xeon), summing to 8.3 min.", "r²SCAN single point with band energies (16 atoms, 1,024 k-points, bands at 111 k-points, spin-polarised): 65 s on 16 vCPUs (Intel Xeon).", "r²SCAN single point with density of states (16 atoms, 4×4×4 k-mesh, 8×8×8 k-mesh for the density of states, spin-polarised): 18 s on 16 vCPUs (Intel Xeon).", "r²SCAN+SOC single point with density of states (16 atoms, 4×4×4 k-mesh, 8×8×8 k-mesh for the density of states): 90 s on 16 vCPUs (Intel Xeon).", "Together these used 4.2 vCPU-hours."]}}